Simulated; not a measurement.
{"formula": "Mn6Ge2B", "space_group": "P-62m", "property": "surface energy and work function", "of": {"face": "(1 1 -2 0)", "terminations": ["2 Mn, with Ge2B at 0.76 Å beneath it as cut", "Mn, with 2 Mn at 0.26 Å beneath it as cut"]}, "method": {"name": "r²SCAN on a slab", "program": "dft", "known_error": "In our r²SCAN tests on four faces of Fe and Ni, work functions were 0.25 to 1.0 eV too low, and Fe's mean surface energy matched measurement; other magnets' are untested."}, "notes": ["The slab was started in the crystal's magnetic order, and no other was tried at the face.", "The surface stress is rough: in our test on one face of a metal, it went from 0.8 to 1.9 N/m with the mesh and the thickness.", "The moments are sizes, for each element's outermost atoms, however deep those lie. Each is within a sphere whose radius is about 0.4 of its atom's shortest bond, so a change in that bond at the face changes the value by that alone.", "The cut breaks 28.1 Mn–Mn (2.71 to 2.91 Å), 22.5 Mn–Ge (2.54 to 2.55 Å) and 2.8 Mn–B (2.52 Å) bonds per nm², for the two new faces together.", "The slab's two sides differ, so its energy and stress are their means, and any pair of numbers is in the order of the terminations.", "The slab is bare and stoichiometric. A learned potential (PET-OMat) chose its cut and starting positions, from which r²SCAN relaxed it, with its middle held. A reconstruction may have been missed, and no other thickness was tried.", "The remaining notes are on the crystal's structure and ground state.", "r²SCAN can give a metal moments that are too large, or that the real one lacks, and can choose the wrong order.", "r²SCAN's large moments on Mn made several metals' volumes over 5% too large in our tests."], "structure": {"cell": {"a": 6.468, "c": 3.176}, "sites": [["Mn", "3f", 0.2347, 0, 0], ["Mn", "3g", 0.6109, 0, 0.5], ["Ge", "2c", "1/3", "2/3", 0], ["B", "1b", 0, 0, 0.5]], "relaxed_in": "r²SCAN", "starting_structure": "a guess, made by putting other elements into another crystal's structure, and relaxing or resizing it with learned potentials", "slab": {"atoms": 36, "thickness_A": 12.9, "surface_cell": {"a": 3.18, "b": 11.2, "gamma": 90.0}}}, "values": {"mean_surface_energy_J_per_m2": 1.61, "work_function_eV": [4.09, 3.81], "mean_tensile_surface_stress_averaged_over_directions_N_per_m": 0.9, "outer_atoms_move_out_from_slab_middle_A": [{"Mn": -0.02}, {"Mn": 0.04}], "moment_within_spheres_of_topmost_atoms_μB": [{"Mn": 3.47}, {"Mn": 3.58}], "their_moment_within_spheres_in_the_crystal_μB": [{"Mn": 2.98}, {"Mn": 2.98}]}, "ground_state": {"method": "r²SCAN", "program": "dft", "energy_above_hull_meV_per_atom": 21, "magnetic_order": "ferromagnetic"}, "run_times": {"this_property": ["The learned potential PET-OMat, first guess at the structure, which DFT may not use (9 atoms): 10 s on 4 vCPUs (AMD EPYC).", "The learned potential PET-OMat, screening and relaxations of candidate slabs, 3 runs (at most 96 atoms): from 71 s (1 face) to 4.7 min (9 faces) on 16 vCPUs, summing to 7.2 min.", "r²SCAN relaxation in a fixed cell, 3 runs (spin-polarised, cell with vacuum, 5 steps): from 68 s (18 atoms, 72 k-points) to 2.2 min (36 atoms, 36 k-points) on 16 vCPUs, summing to 4.5 min.", "r²SCAN single point, 6 runs (spin-polarised): from 27 s (9 atoms, 1,701 k-points) to 3.1 min (36 atoms, 90 k-points, cell with vacuum) on 16 vCPUs, summing to 7.4 min.", "Together these used 5.1 vCPU-hours.", "These runs were for 3 cuts of its faces together."]}}